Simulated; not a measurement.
{"formula": "Ag7PS6", "space_group": "P2_13", "property": "band gap under pressure", "method": {"name": "r²SCAN, from cells of slightly less and more volume with the shape and atoms relaxed, at 0 K", "program": "dft", "known_error": "In our tests of r²SCAN on nine mostly stiff crystals without moments, the gap's dE/d ln V was on average 1.0 eV from the measured one and its dE/dP 7 meV per GPa, though a soft crystal's error per GPa can be many times that."}, "notes": ["The remaining notes are on the crystal's structure and ground state.", "r²SCAN puts Cu's and Ag's filled d levels too high, so such a compound's gap is typically 0.6 to 1.1 eV too narrow, and can close."], "caution": "Some of these results are doubtful; see the notes after them.", "values": {"gap_slope_with_pressure_meV_per_GPa": 9.2, "gap_slope_with_log_volume_eV": -0.45, "least_direct_gap_slope_with_log_volume_eV": -0.43, "hydrostatic_bulk_modulus_GPa": 49.1}, "structure": {"cell": {"a": 10.433}, "sites": [["Ag", "4a", 0.0983, 0.0983, 0.0983], ["Ag", "12b", 0.016, 0.3499, 0.3226], ["Ag", "12b", 0.0265, 0.762, 0.7608], ["P", "4a", 0.4982, 0.4982, 0.4982], ["S", "4a", 0.2317, 0.2317, 0.2317], ["S", "4a", 0.6132, 0.6132, 0.6132], ["S", "4a", 0.9655, 0.9655, 0.9655], ["S", "12b", 0.1065, 0.6219, 0.1153]], "relaxed_in": "r²SCAN", "starting_structure": "a calculated one from the Materials Project"}, "ground_state": {"method": "r²SCAN", "program": "dft", "energy_above_hull_meV_per_atom": 0, "band_gap_eV": 1.34, "magnetic_order": "none"}, "notes_on_the_results": {"notes": ["With 2% less and more volume (steps of 0.02 in ln V), and the shape and atoms relaxed, the pressure changes by +1.04 and −0.92 GPa, which is a bulk modulus of 49.1 GPa.", "The r²SCAN gap changes by +10 meV when squeezed and by −8 meV when stretched, so dE/d ln V is −0.45 eV and dE/dP is 9.2 meV per GPa.", "The gap stays direct, so the least direct gap has nearly the same slope.", "A slope of under 1 eV in the volume is within the method's error, so even its sign is unsure."]}, "run_times": {"this_property": ["r²SCAN relaxation in a fixed cell, 3 runs (56 atoms, 32 k-points): from 98 s (4 steps) to 1.8 min (5 steps) on 16 vCPUs (Intel Xeon), summing to 5.2 min.", "r²SCAN single point with band energies, 3 runs (56 atoms, 3×3×3 k-mesh, bands at 25 k-points): 73 to 94 s each on 16 vCPUs (Intel Xeon), summing to 4.2 min.", "Together these used 2.5 vCPU-hours."]}}